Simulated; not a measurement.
{"series": "Wet etching by H₂O₂, as an oxidant, with 3 further water molecules: Si–H, with OH or F on the centre", "what_changes": "the number of F groups on the centre", "about": "These values are gathered from the members' own records, and the series may have further members that aren't given here. A pair of members is compared in the methods that have both. The methods disagree on it if two put it in opposite orders, each by more than any stated margin, and it's otherwise too close to tell if one is within that margin. Signs are counted likewise. A percentage is null where the mean size is within the margin. Agreement between methods doesn't show that they're right.", "quantities": [{"quantity": "the free-energy barrier at 25 °C, in kJ/mol, as the largest rise from the separate reactants, their complex or an intermediate", "methods_and_checks": ["Each cluster is a free molecule, whose name gives the bond that breaks after a dash, or as atoms 1 and 2 of its SMILES, and one step's rate isn't a film's etch rate. The functionals' values are def2-TZVPD single points by PySCF 2.15.1, in SMD water unless another continuum is named, on B3LYP-D4's structures, which a learned potential proposed, and with B3LYP-D4's vibrations. Any CCSD(T) is Psi4 1.11's DLPNO, with MP2's correction to the basis limit and ωB97M-V's solvation. The separate reactants are the cluster alone, and the etchant with its waters, each at 1 mol/L but for water, which is pure. Every method's barrier is along the path whose top is the lowest found by ωB97M-V, though it may start from a minimum beside that path, and every method's highest free energy is on that same path, which needn't be the lowest by the other methods. These calculations missed their check against measurements. ωB97M-V's barriers are 13 kJ/mol (17%) off on average for molecules in water, and order 49 of 53 clearly different pairs rightly, but its differences are about as far off as the measured ones are large. Against films' etch rates it's 27 kJ/mol (30%) off for Si, Ge and their compounds, and 44 (54%) too low for metals' oxides. It orders only 24 of 35 clear pairs of films rightly, and wrongly makes nitride faster than silica in dilute HF, and Ge slower than Si in H₂O₂.", "In our oxidations by peroxides, ωB97M-V is on average 14 kJ/mol (about 12% of the barrier) above CCSD(T) at 100 highest saddles whose O–O is over 1.7 Å, by up to 49, but on average level with it at 292 shorter ones. So a barrier with a long O–O is probably too high, and its choice between two mechanisms with unlike O–O lengths is unreliable.", "The products' complex is the lowest oxidised form that was found, which may lie further steps beyond the last saddle."], "members": [{"member": "Si(OH)₃–H", "note": "Oxidation in several steps.", "ωB97M-V": 128.3, "PBE0-D3(BJ)": 104.2, "r²SCAN-D4": 65.4, "LC-ωPBE-D3(BJ)": 145.6, "CCSD(T)": 126.2, "ωB97M-V in C-PCM": 129.9}, {"member": "Si(OH)₂F–H", "note": "Oxidation in several steps.", "ωB97M-V": 103.5, "PBE0-D3(BJ)": 90.2, "r²SCAN-D4": 60.5, "LC-ωPBE-D3(BJ)": 120.6, "CCSD(T)": 108.6, "ωB97M-V in C-PCM": 105.9}, {"member": "Si(OH)F₂–H", "note": "Oxidation in several steps.", "ωB97M-V": 95.0, "CCSD(T)": 100.1}, {"member": "SiF₃–H", "note": "Oxidation in several steps.", "ωB97M-V": 77.4, "PBE0-D3(BJ)": 59.1, "r²SCAN-D4": 23.3, "LC-ωPBE-D3(BJ)": 93.4, "CCSD(T)": 79.4, "ωB97M-V in C-PCM": 80.0}]}, {"quantity": "the path's highest free energy above the separate reactants at 25 °C, in kJ/mol", "methods_and_checks": ["Each cluster is a free molecule, whose name gives the bond that breaks after a dash, or as atoms 1 and 2 of its SMILES, and one step's rate isn't a film's etch rate. The functionals' values are def2-TZVPD single points by PySCF 2.15.1, in SMD water unless another continuum is named, on B3LYP-D4's structures, which a learned potential proposed, and with B3LYP-D4's vibrations. Any CCSD(T) is Psi4 1.11's DLPNO, with MP2's correction to the basis limit and ωB97M-V's solvation. The separate reactants are the cluster alone, and the etchant with its waters, each at 1 mol/L but for water, which is pure. Every method's barrier is along the path whose top is the lowest found by ωB97M-V, though it may start from a minimum beside that path, and every method's highest free energy is on that same path, which needn't be the lowest by the other methods. These calculations missed their check against measurements. ωB97M-V's barriers are 13 kJ/mol (17%) off on average for molecules in water, and order 49 of 53 clearly different pairs rightly, but its differences are about as far off as the measured ones are large. Against films' etch rates it's 27 kJ/mol (30%) off for Si, Ge and their compounds, and 44 (54%) too low for metals' oxides. It orders only 24 of 35 clear pairs of films rightly, and wrongly makes nitride faster than silica in dilute HF, and Ge slower than Si in H₂O₂.", "In our oxidations by peroxides, ωB97M-V is on average 14 kJ/mol (about 12% of the barrier) above CCSD(T) at 100 highest saddles whose O–O is over 1.7 Å, by up to 49, but on average level with it at 292 shorter ones. So a barrier with a long O–O is probably too high, and its choice between two mechanisms with unlike O–O lengths is unreliable.", "The products' complex is the lowest oxidised form that was found, which may lie further steps beyond the last saddle."], "members": [{"member": "Si(OH)₃–H", "ωB97M-V": 128.3, "PBE0-D3(BJ)": 104.2, "r²SCAN-D4": 65.4, "LC-ωPBE-D3(BJ)": 145.6, "CCSD(T)": 126.2, "ωB97M-V in C-PCM": 129.9}, {"member": "Si(OH)₂F–H", "ωB97M-V": 103.5, "PBE0-D3(BJ)": 90.2, "r²SCAN-D4": 60.5, "LC-ωPBE-D3(BJ)": 120.6, "CCSD(T)": 108.6, "ωB97M-V in C-PCM": 105.9}, {"member": "Si(OH)F₂–H", "ωB97M-V": 95.0, "CCSD(T)": 100.1}, {"member": "SiF₃–H", "ωB97M-V": 77.4, "PBE0-D3(BJ)": 59.1, "r²SCAN-D4": 23.3, "LC-ωPBE-D3(BJ)": 93.4, "CCSD(T)": 79.4, "ωB97M-V in C-PCM": 80.0}]}, {"quantity": "the free energy of the whole reaction with the neutral reagent, between separate molecules with no explicit water at 25 °C, in kJ/mol", "methods_and_checks": ["Each cluster is a free molecule, whose name gives the bond that breaks after a dash, or as atoms 1 and 2 of its SMILES, and one step's rate isn't a film's etch rate. The functionals' values are def2-TZVPD single points by PySCF 2.15.1, in SMD water unless another continuum is named, on B3LYP-D4's structures, which a learned potential proposed, and with B3LYP-D4's vibrations. Any CCSD(T) is Psi4 1.11's DLPNO, with MP2's correction to the basis limit and ωB97M-V's solvation. The separate reactants are the cluster alone, and the etchant with its waters, each at 1 mol/L but for water, which is pure.", "Against eight measured equilibria, ωB97M-V's net reactions are 28 kJ/mol (109%) too favourable for the four in which HF replaces a borate's OH, and 6 (47%) off on average for the rest."], "members": [{"member": "Si(OH)₃–H", "ωB97M-V": -445.9, "PBE0-D3(BJ)": -440.1, "r²SCAN-D4": -444.7, "LC-ωPBE-D3(BJ)": -446.7, "CCSD(T)": -458.0, "ωB97M-V in C-PCM": -443.3}, {"member": "Si(OH)₂F–H", "ωB97M-V": -444.2, "PBE0-D3(BJ)": -438.7, "r²SCAN-D4": -443.5, "LC-ωPBE-D3(BJ)": -444.8, "CCSD(T)": -456.8, "ωB97M-V in C-PCM": -441.8}, {"member": "Si(OH)F₂–H", "ωB97M-V": -443.5, "PBE0-D3(BJ)": -438.2, "r²SCAN-D4": -443.0, "LC-ωPBE-D3(BJ)": -444.1, "CCSD(T)": -456.4, "ωB97M-V in C-PCM": -441.3}, {"member": "SiF₃–H", "ωB97M-V": -442.5, "PBE0-D3(BJ)": -437.4, "r²SCAN-D4": -442.3, "LC-ωPBE-D3(BJ)": -442.9, "CCSD(T)": -455.8, "ωB97M-V in C-PCM": -440.4}], "agreement": {"margin": 4.0, "all methods": {"on_each_member's_sign": {"agree": 4, "disagree": 0}, "on_each_pair's_order": {"agree": 0, "disagree": 0, "too_close_to_tell": 6}}, "PBE0-D3(BJ) against ωB97M-V": {"on_each_member's_sign": {"agree": 4, "disagree": 0}, "on_each_pair's_order": {"agree": 0, "disagree": 0, "too_close_to_tell": 6}, "mean_difference": 5.42, "mean_absolute_difference_as_percent_of_the_mean_size": 1.2, "mean_absolute_difference_in_changes_between_members_as_percent_of_their_mean_size": null}, "r²SCAN-D4 against ωB97M-V": {"on_each_member's_sign": {"agree": 4, "disagree": 0}, "on_each_pair's_order": {"agree": 0, "disagree": 0, "too_close_to_tell": 6}, "mean_difference": 0.65, "mean_absolute_difference_as_percent_of_the_mean_size": 0.1, "mean_absolute_difference_in_changes_between_members_as_percent_of_their_mean_size": null}, "LC-ωPBE-D3(BJ) against ωB97M-V": {"on_each_member's_sign": {"agree": 4, "disagree": 0}, "on_each_pair's_order": {"agree": 0, "disagree": 0, "too_close_to_tell": 6}, "mean_difference": -0.6, "mean_absolute_difference_as_percent_of_the_mean_size": 0.1, "mean_absolute_difference_in_changes_between_members_as_percent_of_their_mean_size": null}, "CCSD(T) against ωB97M-V": {"on_each_member's_sign": {"agree": 4, "disagree": 0}, "on_each_pair's_order": {"agree": 0, "disagree": 0, "too_close_to_tell": 6}, "mean_difference": -12.7, "mean_absolute_difference_as_percent_of_the_mean_size": 2.9, "mean_absolute_difference_in_changes_between_members_as_percent_of_their_mean_size": null}, "ωB97M-V in C-PCM against ωB97M-V": {"on_each_member's_sign": {"agree": 4, "disagree": 0}, "on_each_pair's_order": {"agree": 0, "disagree": 0, "too_close_to_tell": 6}, "mean_difference": 2.32, "mean_absolute_difference_as_percent_of_the_mean_size": 0.5, "mean_absolute_difference_in_changes_between_members_as_percent_of_their_mean_size": null}}}]}